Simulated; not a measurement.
{"formula": "BaIn2ZrCl8", "space_group": "P2/m", "property": "effective masses", "method": {"name": "r²SCAN+rVV10 without spin–orbit coupling or phonons, as the bare bands' conductivity masses, averaged over each edge's carriers at 300 K", "program": "The DFT code and BoltzTraP2 26.3.1"}, "notes": ["A carrier's mass is the harmonic mean over directions.", "The distance to the next band is the least at one k-point, among the states within 0.1 eV of the edge.", "Coordinates of k are in the reciprocal axes of the conventional cell.", "The remaining notes are on the crystal's structure and ground state.", "The gap of a halide in r²SCAN+rVV10 is typically 25 to 35% too narrow, by our tests."], "caution": "Some of these results are doubtful; see the notes after them.", "structure": {"cell": {"a": 5.812, "b": 8.877, "c": 7.47, "beta": 105.37}, "sites": [["Ba", "1a", 0, 0, 0], ["In", "2l", 0.5, 0.2535, 0.5], ["Zr", "1b", 0, 0.5, 0], ["Cl", "2m", 0.5128, 0, 0.2468], ["Cl", "2n", 0.4116, 0.5, 0.1839], ["Cl", "4o", 0.0657, 0.2962, 0.7854]], "relaxed_in": "r²SCAN+rVV10", "starting_structure": "a calculated one from the Alexandria database"}, "values": {"electron_mass_mₑ": 3.6, "electron_masses_by_direction_mₑ": {"along b": 2.6, "at 15° from c": 2.8, "at 15° from the normal to the bc plane": 9.5}, "electron_mass_within_layers_mₑ": 3.6, "electron_density_of_states_mass_mₑ": 3.3, "effective_density_of_conduction_states_at_300_K_per_cm3": 1.5e+20, "conduction_bottom_at": "zone-boundary point k = (0.5, 0, 0)", "distance_to_the_next_conduction_band_eV": 0.05, "hole_mass_mₑ": 1.1, "hole_masses_by_direction_mₑ": {"at 15° from the normal to the ab plane": 0.65, "along b": 1.4, "at 15° from a": 2.4}, "hole_mass_within_layers_mₑ": 0.92, "hole_density_of_states_mass_mₑ": 1.3, "effective_density_of_valence_states_at_300_K_per_cm3": 3.5e+19, "valence_top_at": "zone-boundary point k = (0, 0.5, 0.5)", "distance_to_the_next_valence_band_eV": 0.37}, "ground_state": {"method": "r²SCAN+rVV10", "program": "dft", "energy_above_hull_meV_per_atom": 92, "magnetic_order": "none"}, "notes_on_the_results": {"notes": ["The remaining notes are on the crystal's structure and ground state.", "The crystal's relaxation moved far from the starting structure."], "on_the_method": {"known_error": "We have no test on bands as narrow as its electrons', whose masses depend strongly on the functional, and whose real carriers often hop as small polarons, while in our tests the holes' masses of nine semiconductors were 13% off HSE06's."}}, "run_times": {"this_property": ["r²SCAN+rVV10 single point with band energies, 5 runs (12 atoms, 24 k-points): from 10 s (bands at 52 k-points) to 27 s (bands at 261 k-points) on 16 vCPUs (Intel Xeon), summing to 95 s.", "BoltzTraP2, band interpolation and Boltzmann transport (12 atoms, 5 bands, 558 irreducible k-points): 4 s on 4 vCPUs (AMD EPYC).", "Together these used 26 vCPU-minutes."]}}